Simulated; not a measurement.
{"material": "amorphous Hf₇₆Si₂₄ oxide", "nominal_atomic_percent": {"Hf": 25.33, "O": 66.67, "Si": 8.0}, "how_its_cells_were_made": "The learned potential PET-MAD-S 1.6 cooled 6 melts of about 100 atoms (starting temperature 4300 to 4500 K) at 95 to 99 K/ps, with its pressure corrected to DFT's, to 45% of their starting temperature, and then to 300 K in a few ps. VASP, in r²SCAN+rVV10 without spin, then relaxed each glass's atoms and volume at 0 K. Springs kept the hot anions from pairing. So fast a quench leaves more disorder than a real glass has, and the composition may really crystallise or unmix.", "cells": 6, "density": {"method": "The volume that VASP's r²SCAN+rVV10 gave after the learned potential's quench.", "known_error": "It was 4% from the measured density (root mean square) in 45 oxide glasses and dense films.", "g_per_cm3": 7.67}, "thermal_conductivity": {"method": "Calculated by the harmonic theory of Allen and Feldman, in r²SCAN+rVV10 without spin, by our plane-wave PAW DFT code. That relaxed each cell's atoms again at its volume, to 0.003 eV/Å, and found its force constants by perturbation theory, at 500 eV and Γ. They were interpolated to 4×4×4 wavevectors, with the long-ranged forces of the Born charges. A mode's diffusivity sums its couplings to the others by the heat flux, and we gave that sum's delta function a Gaussian's standard deviation of 1.2 meV, which is four spacings of the lower half of the modes. The modes have Bose–Einstein statistics, and the structure is frozen at every temperature. Anharmonicity, the long free paths of sound waves, any electrons' heat and a film's interfaces are left out.", "known_error": "It usually reads low, and it failed its check on films. For about 55 bulk oxide glasses at room temperature, it gave a median 0.8 of the measured value, and 0.65 to 1.1 for eight in ten. About a quarter of those were measured as diffusivities, which we multiplied by our own heat capacities. For 19 oxide and nitride films the median was 0.8 too, but that range was 0.5 to 1.6, and it predicted the changes between one laboratory's films no better than assuming none. In–Zn and In–Ga–Zn oxides read 0.45 to 0.75, and no oxide of Hf or Zr could be checked. Other temperatures are nearly unchecked, and the cold values can be much lower still, as Si₃N₄'s was at 100 K.", "numerical_tests": "In tests on three to fourteen oxide cells each, other k-points, a higher cutoff or HSE06 moved the value at 300 K by under 2%. Twice the atoms moved Al₂O₃'s by 2%, and SiO₂'s by −1 ± 8%. VASP's force constants, with our own sum, agreed within 3% in two cells.", "cautions": ["Some of these results are doubtful; see the notes after them."], "at_300_k_w_per_m_k": 0.71, "its_standard_error_over_the_cells": 0.01, "by_cell_at_300_k_w_per_m_k": {"1": 0.706, "2": 0.703, "3": 0.758, "4": 0.708, "5": 0.685, "6": 0.701}, "thermal_diffusivity_at_300_k_mm2_per_s": 0.301, "by_temperature_w_per_m_k": {"100 K": 0.354, "150 K": 0.484, "200 K": 0.583, "250 K": 0.656, "300 K": 0.71, "400 K": 0.78, "500 K": 0.82, "600 K": 0.845}, "notes_on_the_results": {"cautions": ["In cells 5 and 6, some interpolated modes away from Γ are imaginary, and are left out."]}}, "minimum_thermal_conductivity": {"method": "Cahill and Pohl's formula, for comparison, with the speeds of sound from Voigt's averages of VASP's r²SCAN+rVV10 elastic constants. For those a learned potential proposed how the ions follow a strain.", "known_error": "For about 75 oxides and nitrides, the value at 300 K was a median 1.0 times the measured one, and 0.7 to 1.6 for eight in ten. Such cells' Young's moduli average about a fifth under the measured ones, so the speeds are probably a tenth low.", "longitudinal_and_transverse_speeds_km_per_s": [4.78, 2.51], "at_300_k_w_per_m_k": 0.91, "at_high_temperature_w_per_m_k": 1.0}, "thermodynamics": {"method": "Our harmonic sums over the same r²SCAN+rVV10 modes of our DFT code, at constant volume.", "known_error": "They weren't checked against measurements. They leave out anharmonicity, expansion, the glass transition and the configurational entropy.", "heat_capacity_j_per_g_k": {"100 K": 0.127, "150 K": 0.189, "200 K": 0.239, "250 K": 0.278, "300 K": 0.308, "400 K": 0.348, "500 K": 0.372, "600 K": 0.387}, "vibrational_entropy_at_300_k_j_per_k_and_mole_of_atoms": 18.8, "zero_point_energy_mev_per_atom": 76.3}, "vibrations": {"method": "Our sums over the same harmonic r²SCAN+rVV10 modes and Allen–Feldman diffusivities of our DFT code, with the cells pooled. A participation ratio is 1 where all atoms share a mode's energy equally.", "known_error": "They weren't checked against measurements. In four cells of various glasses, VASP's wavenumbers agreed within about 5 cm⁻¹ (root mean square). So small a cell describes the lowest band poorly, and overstates a localised mode's participation ratio.", "columns": ["per cent of the modes", "their mean diffusivity in mm²/s", "per cent of the conductivity at 300 K", "their mean participation ratio at Γ", "per cent of the infrared intensity at Γ, by the Born charges of every cell"], "by_wavenumber_per_cm": {"0 to 100": [9.2, 0.528, 22.3, 0.21, 0.7], "100 to 200": [17.5, 0.325, 25.3, 0.29, 4.0], "200 to 300": [14.2, 0.244, 14.3, 0.35, 12.2], "300 to 400": [13.4, 0.271, 13.4, 0.35, 17.7], "400 to 500": [12.1, 0.257, 9.9, 0.31, 16.1], "500 to 600": [11.2, 0.252, 7.6, 0.29, 14.6], "600 to 700": [6.9, 0.279, 4.3, 0.24, 7.8], "700 to 800": [4.9, 0.181, 1.6, 0.15, 6.1], "800 to 900": [3.7, 0.119, 0.6, 0.1, 5.4], "900 to 1000": [4.1, 0.118, 0.5, 0.09, 7.9], "1000 to 1100": [2.4, 0.141, 0.3, 0.06, 6.8], "1100 to 1200": [0.3, 0.067, 0.0, 0.02, 0.8]}}, "dielectric_response": {"method": "Perturbation theory in r²SCAN+rVV10 by our DFT code, on a shifted 2×2×2 mesh, with the ions' part from the harmonic modes at Γ. One soft mode can dominate that part in a cell, so these are medians over every cell.", "known_error": "These weren't themselves checked against measurements. In 356 oxide cells both constants were a median 2% above those of a method in VASP, whose static constant erred by about 25% against measured oxides. That one was 1.6 to 1.8 times too high for five of nine films with much La or Zr, and only 0.4 to 0.6 of the four highest measured constants, those of Nb₂O₅, SrTa₂O₆, LaLuO₃ and a bismuth borate.", "electronic_dielectric_constant": 3.8, "static_dielectric_constant": 15.4, "mean_born_charges_e": {"Hf": 4.86, "O": -2.27, "Si": 3.58}}, "run_times": ["r²SCAN+rVV10 relaxation, perturbation theory with a field and Allen–Feldman sums in our DFT code, 6 runs (99 to 102 atoms): 593 to 855 s each on 16 vCPUs (AMD EPYC)."]}